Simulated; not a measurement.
{"formula": "Ba2LuNbO6", "space_group": "Fm-3m", "property": "Seebeck coefficient against doping and temperature", "of": {"carriers": "electrons"}, "method": {"name": "Boltzmann equation at a constant relaxation time, on r²SCAN's bands with spin–orbit coupling", "program": "The DFT code and BoltzTraP2 26.3.1", "known_error": "In our only tests with gaps over 1 eV in r²SCAN, on three oxides and TiCoSb, whose gaps reach 2.2 eV, it fell short of all 14 measured coefficients, typically by a third."}, "notes": ["BoltzTraP2 interpolated the bands from 95 k-points that symmetry leaves distinct, and misses further points near the edges by about 1 meV.", "Each mass is that of one parabolic band with as many electrons and the same conductivity or Seebeck coefficient.", "While one sign of carrier conducts, the coefficient depends on how the relaxation time changes with energy, and not on its length. The second set of values has scattering in proportion to the density of states, which in doped crystals missed measurements by more, nearly always falling short, and sometimes had the wrong sign.", "Doping only moves the Fermi level in the static crystal's bands, which is crude at 10²¹ per cm³. Phonon drag and polarons are left out, and whether the crystal can be so doped or so heated isn't calculated.", "The remaining notes are on the crystal's structure and ground state.", "In a wide-gap oxide of Ti, V, Nb, Ta, Mo or W, the gap in r²SCAN is typically 0 to 15% below the measured edge of absorption, by our tests."], "caution": "Some of these results are doubtful; see the notes after them.", "values": {"net_doping_per_cm3": [1e+18, 1e+19, 1e+20, 1e+21], "seebeck_coefficient_microvolt_per_K": {"300 K": [-663, -465, -272, -93], "600 K": [-736, -538, -340, -148], "900 K": [-774, -576, -378, -182]}, "seebeck_coefficient_with_scattering_by_density_of_states_microvolt_per_K": {"300 K": [-576, -381, -208, -82], "600 K": [-700, -502, -308, -132], "900 K": [-749, -551, -354, -164]}, "conductivity_over_relaxation_time_1e18_per_ohm_m_s": {"300 K": [0.034, 0.34, 3.4, 33], "600 K": [0.033, 0.33, 3.3, 32], "900 K": [0.032, 0.32, 3.1, 31]}, "fermi_level_above_the_conduction_band_bottom_eV": {"300 K": [-0.12, -0.06, 0.0, 0.1], "600 K": [-0.31, -0.19, -0.07, 0.09], "900 K": [-0.51, -0.33, -0.15, 0.06]}, "conductivity_mass_in_electron_masses": {"300 K": [0.82, 0.82, 0.82, 0.84], "600 K": [0.85, 0.85, 0.85, 0.88], "900 K": [0.89, 0.89, 0.89, 0.92]}, "seebeck_mass_in_electron_masses": {"300 K": [3.7, 3.7, 3.8, 3.3], "600 K": [3.3, 3.3, 3.3, 3.0], "900 K": [2.9, 2.9, 2.9, 2.7]}, "highest_power_factor_over_relaxation_time_1e10_W_per_m_K2_s": {"300 K": 35, "600 K": 71, "900 K": 100}, "doping_at_that_power_factor_per_cm3": {"300 K": 4e+20, "600 K": 8e+20, "900 K": 1e+21}, "seebeck_coefficient_at_that_power_factor_microvolt_per_K": {"300 K": -158, "600 K": -166, "900 K": -182}, "gap_of_these_bands_eV": 3.28}, "structure": {"cell": {"a": 8.386}, "sites": [["Ba", "8c", 0.25, 0.25, 0.25], ["Lu", "4a", 0, 0, 0], ["Nb", "4b", 0.5, 0.5, 0.5], ["O", "24e", 0.2619, 0, 0]], "relaxed_in": "r²SCAN", "starting_structure": "a calculated one from the Materials Project"}, "ground_state": {"method": "r²SCAN", "program": "dft", "energy_above_hull_meV_per_atom": 0, "magnetic_order": "none"}, "notes_on_the_results": {"notes": ["The bands have a gap of 3.28 eV, against a gap of 3.47 eV without spin–orbit coupling.", "Within 0.3 eV of their bottom, the conduction bands have minima at Γ (one valley, shared by 2 bands) and at Γ (one valley, 0.10 eV higher).", "The highest power factor is sought among the dopings of 10¹⁷ to 10²¹ per cm³ that give the coefficient the carriers' own sign, and leave the Fermi level within 0.5 eV of the gap. At 900 K it is still rising at one of those limits."]}, "run_times": {"this_property": ["r²SCAN+SOC single point with band energies, 3 runs (10 atoms, 4×4×4 k-mesh): from 8 s (bands at 20 k-points) to 13 s (bands at 63 k-points) on 16 vCPUs (AMD EPYC), summing to 33 s.", "BoltzTraP2, band interpolation and Boltzmann transport (10 atoms, 13 bands, 95 irreducible k-points): 7 s on 4 vCPUs (Intel Xeon).", "BoltzTraP2, band interpolation and search for valleys (10 atoms, 13 bands, 95 irreducible k-points): 3 s on 4 vCPUs (Intel Xeon).", "Together these used 9.5 vCPU-minutes."]}}